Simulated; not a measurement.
{"formula": "RbLiRhF6", "space_group": "P312", "property": "magnetic ground state among collinear orders", "method": {"name": "r²SCAN", "program": "dft", "known_error": "On insulators without a U in our tests, it told rightly whether a magnet has a net moment or is an antiferromagnet in 124 of 135, missed measured ordered moments by 0.4 μB on average, and gave an order to 9 of 22 that really have none. Its competing phases and elements may have used any of our builds. Put on one zero, their energies agreed within 0.13 meV per atom in nine of ten, but about one magnetic run in fifty ended in another state."}, "notes": ["The moments are spins alone, and a site's is that within a sphere whose radius is about 0.4 of its atom's shortest bond. That holds only a third to three quarters of a 4d or 5d ion's spin."], "caution": "Some of these results are doubtful; see the notes after them.", "structure": {"cell": {"a": 5.212, "c": 6.213}, "sites": [["Rb", "1a", 0, 0, 0], ["Li", "1d", "1/3", "2/3", 0.5], ["Rh", "1f", "2/3", "1/3", 0.5], ["F", "6l", 0.3716, 0.0195, 0.6734]], "relaxed_in": "r²SCAN", "starting_structure": "a calculated one from the Alexandria database"}, "values": {"magnetic_order": "ferromagnetic", "kind_of_order_is_decided_in_this_method": false, "net_moment_μB_per_formula_unit": 1.0, "magnetisation_T": 0.08, "site_moments_μB": {"Rh": 0.6, "F": 0.04}, "list_of_orders": [{"order": "spins opposed in none of the Rh–Rh pairs at 5.21 Å and all at 6.21 Å", "energy_meV_per_magnetic_atom": 0.0}, {"order": "spins opposed in none of the Rh–Rh pairs at 5.21 Å and half at 6.21 Å", "energy_meV_per_magnetic_atom": 0.0}, {"order": "parallel spins", "energy_meV_per_magnetic_atom": 0}, {"order": "spins opposed in 1/3 of the Rh–Rh pairs at 5.21 Å and all at 6.21 Å", "energy_meV_per_magnetic_atom": 0.1}]}, "ground_state": {"method": "r²SCAN", "program": "dft", "energy_above_hull_meV_per_atom": 33}, "notes_on_the_results": {"notes": ["By their coarse meshes of k-points, the list's energies can be several meV off.", "The lowest orders that were compared lie within 1 meV per magnetic atom of each other, so in this method the crystal would order only below about 10 K, if at all, unless other pairs of spins couple more strongly.", "The magnetic order is undecided, since the lowest states are too close to rank with confidence. One of them has opposed spins and no net moment, and the values are for another.", "This is the lowest state found from eight collinear starts. The list's distances and energies, per Rh, are from rougher runs with fewer k-points, on the structure relaxed from parallel spins. With the full k-points, and relaxed only where that promised a gain, the best other state lies within 0.1 meV per Rh of it. In the rougher runs, an opposed order at +0.1 meV per Rh has a gap in r²SCAN that is 0.11 eV wider than parallel spins'. The list leaves out further states, from +0.1 up.", "Without a U, the gap in r²SCAN of a compound with moments on an open d shell can be several times too narrow.", "The ground state leaves out spin–orbit coupling, which is strong on Rh, and can change or remove the moments, and with them the order and any gap."]}}